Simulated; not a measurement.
{"formula": "Mg3PdIn3", "space_group": "P6_3/mmc", "property": "electric field gradients and quadrupole couplings", "method": {"name": "r²SCAN", "program": "dft", "known_error": "In our tests on 74 crystals, 83 quadrupole couplings of various elements lay typically 10% from the measured ones, and within 25% four times in five, though small ones can be far off."}, "notes": ["The gradients are for atoms at rest. Vzz is the tensor's principal value of largest size. A coupling is the size of eQVzz/h, for the isotope's tabulated quadrupole moment Q (Stone, IAEA, INDC(NDS)-0833, 2021).", "Spin–orbit coupling is left out, which can move the gradients at and beside In. In our tests it moved some heavy elements' by next to nothing, and Bi's in Bi₂Se₃ by over half."], "caution": "Some of these results are doubtful; see the notes after them.", "structure": {"cell": {"a": 8.75, "c": 4.488}, "sites": [["Mg", "6h", 0.556, 0.112, 0.25], ["Pd", "2c", "1/3", "2/3", 0.25], ["In", "6h", 0.1466, 0.2932, 0.25]], "relaxed_in": "r²SCAN", "starting_structure": "a calculated one from the Alexandria database"}, "values": {"sites": {"Mg": {"Vzz_1e21_V_per_m2": 1.61, "asymmetry": 0.12, "isotope": "25Mg", "quadrupole_coupling_size_MHz": 7.73, "highest_NQR_line_MHz": 2.31}, "Pd": {"Vzz_1e21_V_per_m2": null}, "In": {"Vzz_1e21_V_per_m2": 2.47, "asymmetry": 0.59, "Vzz_axis": "along c", "isotope": "115In", "quadrupole_coupling_size_MHz": 46.2, "highest_NQR_line_MHz": 7.48}}}, "ground_state": {"method": "r²SCAN", "program": "dft", "energy_above_hull_meV_per_atom": 64, "magnetic_order": "none"}, "notes_on_the_results": {"notes": ["In 10²¹ V/m², Vzz comes out as +0.4 (asymmetry 0.00) at Pd. That isn't given as a value, since it changes much with the k-points.", "At In, a coarser mesh of k-points changes the gradient by 6%.", "By Löwdin's projections, In's p orbital along the axis of Vzz holds 0.77 electrons, and the two across it 0.85 each on average. These counts move charge from anions to cations, so they compare only between sites with like neighbours, and to about 0.03 electron. In our tests an imbalance of under 0.2 electron followed the gradient poorly.", "At Mg, a coarser mesh of k-points may change the gradient by up to a quarter, or by 0.04 × 10²¹ V/m² where it is small."]}, "run_times": {"this_property": ["r²SCAN single point with electric field gradients (14 atoms, 896 k-points): 14 s on 16 vCPUs (Intel Xeon).", "r²SCAN single point with electric field gradients (14 atoms, 396 k-points): 33 s on 4 vCPUs (Intel Xeon).", "r²SCAN single point (14 atoms, 396 k-points): 77 s on 4 vCPUs (Intel Xeon).", "Together these used 11 vCPU-minutes."]}}